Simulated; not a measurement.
{"material": "amorphous SiO₂/largely crystalline HfO₂ with an oxide layer of Th, at 10.9×10¹⁴ cations/cm²", "family": "thinner and thicker dipole layers between amorphous silica and largely crystalline hafnia", "design": {"dopant": "Th", "codopant": null, "share": 50, "cations": 12}, "added_cations_1e14_per_cm2": {"Th": 10.88}, "method": "Learned potentials made this structure. NEP89 quenched the two films, and PET-MAD relaxed them, and then, with every mass set to 25 u, melted the middle of the stack at 5000 K, held it at 3200 K for 4.5 ps, cooled it to 1400 K in 9 ps and then to 100 K, and relaxed it. r²SCAN at 500 eV (PAW, Γ point, dipole correction) then relaxed it for up to 12 steps, towards 0.12 eV/Å. Atoms tagged 0 stayed where the potentials put them, and those tagged 2 moved as one body. The undoped stacks' and crystalline oxides' values were calculated beforehand in the DFT code, with the same PAW files. A threshold shift is the vacuum step of a blank, which is the same stack with a layer of HfO₂, less this stack's. The blank's layer has as many cations as this one. What HSE06 adds to the blank is taken from a blank with eight. No cell was tested for whether bonds still join the silica to the hafnia.", "check_against_measurements": "At this dose the method failed its check. With La, Al and Y, mean shifts from the blank were 0.37 V off, where predicting no shift gives 0.29, though the three came out in the measured order. From the stack with no layer, which wasn't the check's zero, they were 0.20 V off. The measured values were interpolated or scaled from other doses, and the other elements and quantities are unchecked at this one. No measured shift was compared for Th.", "limits": "There is no silicon channel, gate metal or fixed charge, and the layer was put at the interface by hand. The potentials have no explicit long-range electrostatics. PET-MAD's energies favour large dipoles more than r²SCAN's do, so it probably exaggerates differences between layers. The slab's free faces can set its gap. The melt's height is fixed by an assumed volume for each oxide, which the added thickness mostly repeats.", "note": "This is one small glass. Its step scatters from glass to glass by 0.6 to 1.2 V, depending on the layer, so only the mean of many is a prediction. A state's shares are as the DFT code divides it among the atoms, and another division would give other shares.", "zero_of_the_shifts": "The blank only adds HfO₂ to HfO₂, which should shift nothing, yet its vacuum step lies 0.41 ± 0.05 V from that of the stack with no layer, for an unknown cause. So the zero of these shifts is unsure by about that much, and those from the blank were mostly more negative than the measured ones.", "threshold_shift_of_all_cells_V": {"mean": -0.515, "standard_error": 0.069, "cells": 127, "mean_from_the_stack_with_no_layer": -0.105}, "r2SCAN": {"vacuum_step_hafnia_less_silica_eV": -1.549, "slab_gap_eV": 4.174, "highest_filled_state_shares": {"Si": 0.02, "O": 0.94, "Hf": 0.0, "Th": 0.04}, "lowest_empty_state_shares": {"Si": 0.0, "O": 0.39, "Hf": 0.61, "Th": 0.0}, "threshold_shift_V": -0.422, "largest_force_left_eV_per_angstrom": 0.089, "dopants": {"Th": {"effective_coordination_number": 5.89, "oxygen_bond_angstrom": 2.358, "share_of_its_oxygens_on_Si": 0.57, "share_of_its_oxygens_on_Hf": 0.28}}, "Si_O_Si_bridges": 34, "oxygens_on_one_Si": 28, "O_O_bonds": 0}, "structure_from_the_learned_potentials": {"cell_angstrom": [10.5, 10.5, 31.0], "elements": "Si O Si O O Si Si O Si O O O O Si O Si O O O O Si O Si O O Si Si Si O O O O Si O O Si O O O Si O O O Si O Si O O O O O O O Si Si O O O O O O O Si Si Si O Si O O Si O O O Hf O O O Hf Hf O Hf O O O O O O O O O O Hf O O O Hf O O O Hf O O O O O Hf O O O Hf O Hf O Hf Hf O Hf O O O O O Hf Hf O Hf Hf O O O Hf O Hf Hf O O Hf O O O Hf O Hf Hf Th O O Th O O O O O O O Th O O Th O O O Th Th Th O O Th Th Th O O Th O O O Th O O O", "tags": "000011000110111111111010000111101010110101001101010011001110000000001100122111212212122122211111112122112221221221221211122211112212211221222111111111111111111111111111111111111111", "positions_angstrom": [[4.75, 7.036, 8.45], [2.42, 5.132, 5.704], [0.911, 1.338, 5.968], [9.968, 1.146, 5.2], [9.512, 9.915, 14.63], [7.841, 6.245, 8.834], [4.015, 5.354, 6.081], [6.361, 6.863, 8.66], [9.177, 10.267, 5.632], [1.168, 6.208, 8.846], [1.172, 8.115, 18.538], [8.077, 5.046, 7.802], [4.826, 4.875, 16.918], [5.471, 1.358, 10.763], [10.237, 6.203, 11.412], [0.842, 6.787, 12.386], [2.46, 4.37, 10.41], [1.708, 5.705, 13.238], [6.894, 1.117, 9.727], [2.33, 8.627, 9.139], [1.389, 4.622, 9.246], [4.184, 5.686, 7.69], [5.298, 7.311, 11.4], [8.884, 2.545, 7.914], [4.571, 6.675, 5.293], [6.017, 2.934, 6.056], [1.333, 4.062, 6.297], [0.214, 9.425, 18.328], [0.173, 8.538, 9.964], [9.025, 2.697, 20.576], [5.68, 0.331, 11.95], [9.097, 10.41, 7.272], [9.412, 4.875, 10.931], [2.568, 8.235, 5.312], [4.587, 0.948, 9.403], [8.727, 3.839, 6.941], [2.469, 4.446, 15.622], [5.084, 2.816, 11.266], [7.56, 3.459, 5.852], [8.415, 4.983, 16.874], [10.188, 4.301, 6.304], [3.714, 6.697, 15.596], [1.618, 2.688, 5.462], [0.97, 7.788, 8.665], [4.376, 7.233, 10.03], [1.709, 8.928, 10.618], [4.386, 8.223, 7.389], [1.73, 10.27, 11.429], [6.209, 0.022, 7.308], [9.665, 0.656, 9.667], [0.701, 8.116, 7.13], [10.209, 9.089, 5.112], [10.404, 4.156, 9.837], [3.329, 0.781, 14.645], [6.171, 10.5, 5.678], [0.667, 1.459, 7.568], [8.78, 7.534, 8.715], [7.374, 6.254, 16.831], [1.226, 2.749, 12.908], [5.818, 1.536, 5.217], [7.659, 10.104, 5.102], [1.819, 3.884, 7.819], [4.148, 8.184, 5.766], [5.887, 1.155, 8.418], [1.2, 8.951, 5.826], [4.926, 4.071, 5.664], [9.696, 1.158, 8.158], [5.078, 9.391, 5.177], [3.743, 1.864, 13.565], [3.999, 5.056, 15.527], [1.77, 10.483, 5.838], [5.759, 2.565, 7.627], [5.546, 8.402, 17.414], [4.255, 2.472, 25.473], [0.255, 9.475, 23.885], [8.827, 5.229, 21.269], [4.283, 0.497, 21.792], [2.781, 0.872, 20.546], [6.921, 7.721, 24.37], [9.491, 0.535, 21.956], [4.257, 5.97, 25.472], [3.112, 0.722, 25.895], [1.485, 0.797, 22.267], [5.554, 7.72, 25.843], [1.135, 5.954, 20.074], [0.257, 5.974, 23.885], [5.505, 9.474, 23.887], [9.978, 9.798, 19.747], [0.302, 4.221, 25.84], [8.031, 2.471, 24.082], [8.033, 5.972, 24.08], [1.995, 2.035, 17.52], [1.54, 7.643, 22.195], [9.518, 7.92, 21.705], [4.34, 9.955, 14.833], [5.532, 6.471, 17.894], [9.368, 5.862, 14.094], [1.086, 4.162, 22.112], [8.361, 4.222, 25.893], [10.409, 6.189, 21.797], [5.502, 2.473, 23.886], [3.113, 7.722, 25.894], [4.339, 7.972, 21.169], [1.224, 7.643, 15.801], [0.252, 2.47, 23.882], [9.506, 2.47, 25.47], [3.11, 4.222, 25.898], [9.465, 1.96, 14.174], [5.552, 4.221, 25.842], [9.509, 9.471, 25.473], [6.76, 0.71, 22.212], [9.506, 5.97, 25.47], [0.305, 0.723, 25.842], [7.633, 4.174, 20.147], [1.67, 4.222, 24.369], [2.783, 9.473, 24.083], [2.291, 4.186, 20.406], [5.505, 5.971, 23.885], [6.169, 9.875, 19.849], [6.624, 7.709, 22.255], [1.268, 2.258, 20.139], [8.363, 0.724, 25.897], [4.257, 9.472, 25.472], [6.92, 0.722, 24.372], [6.317, 4.255, 22.077], [0.26, 9.444, 21.723], [5.414, 6.149, 21.678], [3.546, 5.596, 21.155], [2.78, 2.473, 24.084], [2.784, 5.971, 24.083], [5.416, 2.311, 21.798], [5.553, 0.723, 25.844], [1.669, 0.721, 24.368], [2.569, 7.526, 20.305], [5.701, 5.839, 11.951], [8.032, 9.472, 24.089], [1.672, 7.722, 24.369], [3.667, 2.838, 21.018], [8.363, 7.719, 25.896], [0.304, 7.723, 25.841], [6.919, 4.222, 24.369], [6.446, 2.473, 20.116], [5.606, 9.427, 21.714], [0.045, 2.27, 21.807], [2.758, 8.189, 14.179], [8.617, 9.981, 12.071], [9.963, 5.622, 16.759], [0.081, 0.56, 12.839], [6.64, 8.241, 11.183], [1.921, 10.483, 14.313], [0.398, 8.042, 13.341], [8.879, 4.097, 12.247], [8.225, 4.212, 18.272], [7.479, 0.935, 17.901], [8.06, 5.496, 10.269], [1.719, 6.097, 17.347], [0.852, 0.349, 17.797], [7.286, 7.462, 14.1], [6.536, 9.51, 13.45], [9.52, 9.186, 17.232], [0.407, 2.56, 16.389], [4.58, 8.1, 12.675], [8.039, 0.64, 20.103], [7.208, 5.261, 13.553], [8.309, 9.363, 10.005], [6.918, 0.09, 15.486], [3.342, 1.448, 16.146], [0.121, 3.93, 14.459], [5.475, 0.007, 17.326], [3.349, 3.728, 12.37], [3.548, 6.787, 18.627], [2.031, 9.499, 20.503], [9.052, 0.942, 16.193], [4.831, 4.613, 14.218], [2.042, 7.634, 11.587], [6.183, 5.814, 19.762], [9.448, 7.755, 15.307], [2.234, 3.918, 18.387], [3.512, 0.961, 18.686], [8.198, 4.019, 15.563]]}, "structure_after_r2SCAN": {"cell_angstrom": [10.5, 10.5, 31.0], "elements": "Si O Si O O Si Si O Si O O O O Si O Si O O O O Si O Si O O Si Si Si O O O O Si O O Si O O O Si O O O Si O Si O O O O O O O Si Si O O O O O O O Si Si Si O Si O O Si O O O Hf O O O Hf Hf O Hf O O O O O O O O O O Hf O O O Hf O O O Hf O O O O O Hf O O O Hf O Hf O Hf Hf O Hf O O O O O Hf Hf O Hf Hf O O O Hf O Hf Hf O O Hf O O O Hf O Hf Hf Th O O Th O O O O O O O Th O O Th O O O Th Th Th O O Th Th Th O O Th O O O Th O O O", "tags": "000011000110111111111010000111101010110101001101010011001110000000001100122111212212122122211111112122112221221221221211122211112212211221222111111111111111111111111111111111111111", "positions_angstrom": [[4.75, 7.036, 8.45], [2.42, 5.132, 5.704], [0.911, 1.338, 5.968], [9.968, 1.146, 5.2], [9.38, 9.913, 14.496], [7.85, 6.257, 8.811], [4.015, 5.354, 6.081], [6.361, 6.863, 8.66], [9.177, 10.267, 5.632], [1.165, 6.208, 8.824], [1.257, 8.122, 18.447], [8.077, 5.046, 7.802], [4.951, 4.925, 16.826], [5.512, 1.368, 10.744], [10.317, 6.145, 11.372], [0.903, 6.764, 12.342], [2.464, 4.387, 10.379], [1.776, 5.694, 13.195], [6.921, 1.142, 9.703], [2.335, 8.635, 9.106], [1.388, 4.628, 9.225], [4.184, 5.686, 7.69], [5.328, 7.339, 11.369], [8.884, 2.545, 7.914], [4.571, 6.675, 5.293], [6.017, 2.934, 6.056], [1.333, 4.062, 6.297], [0.313, 9.438, 18.22], [0.188, 8.527, 9.975], [9.091, 2.686, 20.439], [5.711, 0.341, 11.925], [9.097, 10.41, 7.272], [9.436, 4.858, 10.886], [2.568, 8.235, 5.312], [4.602, 0.924, 9.407], [8.727, 3.839, 6.941], [2.573, 4.419, 15.556], [5.152, 2.844, 11.2], [7.56, 3.459, 5.852], [8.511, 4.997, 16.804], [10.188, 4.301, 6.304], [3.778, 6.683, 15.468], [1.618, 2.688, 5.462], [0.97, 7.788, 8.665], [4.378, 7.278, 10.018], [1.741, 8.916, 10.594], [4.386, 8.223, 7.389], [1.792, 10.257, 11.402], [6.209, 0.022, 7.308], [9.695, 0.658, 9.667], [0.701, 8.116, 7.13], [10.209, 9.089, 5.112], [10.398, 4.132, 9.78], [3.328, 0.803, 14.571], [6.171, 10.5, 5.678], [0.667, 1.459, 7.568], [8.797, 7.536, 8.644], [7.504, 6.292, 16.779], [1.264, 2.769, 12.816], [5.818, 1.536, 5.217], [7.659, 10.104, 5.102], [1.819, 3.884, 7.819], [4.148, 8.184, 5.766], [5.887, 1.155, 8.418], [1.2, 8.951, 5.826], [4.926, 4.071, 5.664], [9.696, 1.158, 8.158], [5.078, 9.391, 5.177], [3.789, 1.854, 13.48], [4.092, 5.052, 15.444], [1.77, 10.483, 5.838], [5.759, 2.565, 7.627], [5.61, 8.446, 17.279], [4.288, 2.489, 25.359], [0.288, 9.492, 23.771], [8.919, 5.186, 21.211], [4.349, 0.513, 21.662], [2.843, 0.899, 20.43], [6.954, 7.738, 24.256], [9.567, 0.553, 21.836], [4.29, 5.987, 25.358], [3.145, 0.739, 25.781], [1.548, 0.831, 22.159], [5.587, 7.737, 25.728], [1.209, 5.967, 19.972], [0.29, 5.991, 23.77], [5.538, 9.491, 23.772], [10.061, 9.798, 19.637], [0.335, 4.238, 25.725], [8.064, 2.488, 23.967], [8.066, 5.989, 23.965], [2.028, 2.078, 17.444], [1.608, 7.662, 22.097], [9.605, 7.924, 21.568], [4.328, 9.977, 14.8], [5.639, 6.534, 17.793], [9.431, 5.848, 14.013], [1.166, 4.172, 22.02], [8.394, 4.239, 25.778], [10.486, 6.194, 21.674], [5.535, 2.49, 23.772], [3.146, 7.74, 25.78], [4.417, 7.987, 21.055], [1.295, 7.654, 15.716], [0.285, 2.488, 23.768], [9.539, 2.488, 25.355], [3.143, 4.239, 25.783], [9.523, 1.985, 14.092], [5.585, 4.238, 25.728], [9.542, 9.488, 25.359], [6.826, 0.729, 22.111], [9.539, 5.988, 25.356], [0.338, 0.74, 25.728], [7.698, 4.185, 20.057], [1.703, 4.239, 24.255], [2.816, 9.49, 23.968], [2.373, 4.212, 20.309], [5.538, 5.988, 23.771], [6.252, 9.875, 19.756], [6.687, 7.731, 22.155], [1.329, 2.283, 20.01], [8.396, 0.741, 25.783], [4.29, 9.489, 25.357], [6.953, 0.739, 24.257], [6.387, 4.268, 21.98], [0.334, 9.457, 21.596], [5.489, 6.171, 21.551], [3.623, 5.622, 21.055], [2.813, 2.49, 23.97], [2.817, 5.988, 23.968], [5.478, 2.327, 21.68], [5.586, 0.74, 25.73], [1.702, 0.738, 24.253], [2.644, 7.542, 20.191], [5.7, 5.857, 11.897], [8.065, 9.489, 23.974], [1.704, 7.739, 24.254], [3.725, 2.854, 20.934], [8.396, 7.736, 25.782], [0.337, 7.74, 25.726], [6.952, 4.239, 24.254], [6.513, 2.486, 20.012], [5.658, 9.441, 21.598], [0.108, 2.298, 21.677], [2.82, 8.239, 14.096], [8.61, 9.998, 11.976], [10.067, 5.599, 16.659], [0.077, 0.605, 12.7], [6.676, 8.248, 11.122], [1.906, 10.535, 14.234], [0.425, 8.031, 13.26], [8.895, 4.056, 12.178], [8.33, 4.235, 18.206], [7.553, 0.957, 17.823], [8.098, 5.548, 10.263], [1.828, 6.105, 17.244], [1.009, 0.339, 17.746], [7.373, 7.487, 14.028], [6.67, 9.555, 13.396], [9.627, 9.225, 17.117], [0.43, 2.565, 16.342], [4.643, 8.144, 12.638], [8.104, 0.644, 19.998], [7.254, 5.28, 13.467], [8.3, 9.36, 9.922], [6.908, 0.242, 15.405], [3.351, 1.483, 16.064], [0.175, 3.939, 14.385], [5.493, 0.077, 17.228], [3.397, 3.731, 12.312], [3.647, 6.811, 18.536], [2.123, 9.518, 20.414], [9.049, 0.977, 16.076], [4.925, 4.583, 14.147], [2.097, 7.617, 11.544], [6.285, 5.841, 19.664], [9.522, 7.759, 15.207], [2.327, 3.967, 18.302], [3.616, 1.024, 18.603], [8.256, 4.016, 15.519]]}, "run_times": ["melt and quench of 2 cells with the learned potential PET-MAD, 64 runs (180 atoms): 2,198 to 5,347 s each on 4 vCPUs (AMD EPYC, Intel Xeon).", "r²SCAN relaxation, 127 runs (180 atoms): 214 to 1,680 s each on 16 vCPUs (AMD EPYC, Intel Xeon).", "HSE06 single point, 4 runs (180 atoms): 546 to 1,137 s each on 16 vCPUs (AMD EPYC, Intel Xeon)."]}